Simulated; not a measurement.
{"formula": "CrSb3(PO4)6", "space_group": "R3", "property": "electric field gradients and quadrupole couplings", "method": {"name": "r²SCAN+U (U = 1 eV on Cr)", "program": "dft", "known_error": "In our tests on 74 crystals, none a known magnet or with a U, 83 quadrupole couplings lay typically 10% from the measured ones, but small ones can be far off, and in four salts with nearly degenerate d orbitals Fe's Mössbauer splittings were mostly 1.6 to 3 times too large."}, "notes": ["The gradients are for atoms at rest. Vzz is the tensor's principal value of largest size. A coupling is the size of eQVzz/h, for the isotope's tabulated quadrupole moment Q (Stone, IAEA, INDC(NDS)-0833, 2021). A site's number counts its element's sites in the structure's order.", "Spin–orbit coupling is left out, which can move the gradients at and beside Sb. In our tests it moved some heavy elements' by next to nothing, and Bi's in Bi₂Se₃ by over half.", "The gradients are those of the magnetic state, whose order, uneven filling of the orbitals or slight distortion can give a site a gradient or an asymmetry that the structure's symmetry forbids. Where it makes a site's atoms differ, the largest is given. An NQR line leaves out the hyperfine field of that order, which would split it.", "The remaining notes are on the crystal's structure and ground state.", "In our tests on oxides, the gap in r²SCAN with a U missed measured ones by 0.5 eV on average, and was about as often too wide as too narrow.", "r²SCAN+U can choose the wrong magnetic order, or give one to a crystal that really has none."], "caution": "The crystal's structure or ground state is in some doubt; see the notes after the results.", "values": {"sites": {"Cr": {"Vzz_1e21_V_per_m2": -0.015, "asymmetry": 0.0, "isotope": "53Cr", "quadrupole_coupling_size_MHz": 0.055, "highest_NQR_line_MHz": 0.028}, "Sb1": {"Vzz_1e21_V_per_m2": -1.18, "asymmetry": 0.0, "Vzz_axis": "along c", "isotope": "121Sb", "quadrupole_coupling_size_MHz": 15.4, "highest_NQR_line_MHz": 4.63}, "Sb2": {"Vzz_1e21_V_per_m2": -0.58, "asymmetry": 0.0, "Vzz_axis": "along c", "isotope": "121Sb", "quadrupole_coupling_size_MHz": 7.56, "highest_NQR_line_MHz": 2.27}, "Sb3": {"Vzz_1e21_V_per_m2": 0.185, "asymmetry": 0.0, "Vzz_axis": "along c", "isotope": "121Sb", "quadrupole_coupling_size_MHz": 2.43, "highest_NQR_line_MHz": 0.729}, "P1": {"Vzz_1e21_V_per_m2": -3.43, "asymmetry": 0.22}, "P2": {"Vzz_1e21_V_per_m2": -3.77, "asymmetry": 0.5}, "O1": {"Vzz_1e21_V_per_m2": 13.9, "asymmetry": 0.32, "isotope": "17O", "quadrupole_coupling_size_MHz": 8.6, "highest_NQR_line_MHz": 2.53}, "O2": {"Vzz_1e21_V_per_m2": 14.2, "asymmetry": 0.23, "isotope": "17O", "quadrupole_coupling_size_MHz": 8.76, "highest_NQR_line_MHz": 2.6}, "O3": {"Vzz_1e21_V_per_m2": 9.84, "asymmetry": 0.2, "isotope": "17O", "quadrupole_coupling_size_MHz": 6.09, "highest_NQR_line_MHz": 1.81}, "O4": {"Vzz_1e21_V_per_m2": 13.3, "asymmetry": 0.44, "isotope": "17O", "quadrupole_coupling_size_MHz": 8.26, "highest_NQR_line_MHz": 2.39}, "O5": {"Vzz_1e21_V_per_m2": 14.0, "asymmetry": 0.17, "isotope": "17O", "quadrupole_coupling_size_MHz": 8.67, "highest_NQR_line_MHz": 2.59}, "O6": {"Vzz_1e21_V_per_m2": 12.7, "asymmetry": 0.38, "isotope": "17O", "quadrupole_coupling_size_MHz": 7.86, "highest_NQR_line_MHz": 2.3}, "O7": {"Vzz_1e21_V_per_m2": 10.1, "asymmetry": 0.21, "isotope": "17O", "quadrupole_coupling_size_MHz": 6.24, "highest_NQR_line_MHz": 1.86}, "O8": {"Vzz_1e21_V_per_m2": 13.4, "asymmetry": 0.48, "isotope": "17O", "quadrupole_coupling_size_MHz": 8.29, "highest_NQR_line_MHz": 2.39}}}, "structure": {"cell": {"a": 8.295, "c": 22.232}, "sites": [["Cr", "3a", 0, 0, 0.0054], ["Sb", "3a", 0, 0, 0.2145], ["Sb", "3a", 0, 0, 0.5], ["Sb", "3a", 0, 0, 0.7086], ["P", "9b", 0.0033, 0.2853, 0.1051], ["P", "9b", 0.0016, 0.7127, 0.6085], ["O", "9b", 0.0819, 0.22, 0.7594], ["O", "9b", -0.001, 0.8029, 0.5479], ["O", "9b", 0.0819, 0.2197, 0.0568], ["O", "9b", -0.0271, 0.8034, 0.2687], ["O", "9b", 0.1434, 0.4611, 0.8332], ["O", "9b", 0.1978, 0.7527, 0.3244], ["O", "9b", 0.1938, 0.7527, 0.6223], ["O", "9b", 0.1314, 0.4969, 0.114]], "relaxed_in": "r²SCAN+U (U = 1 eV on Cr)", "starting_structure": "a calculated one from the Materials Project"}, "ground_state": {"method": "r²SCAN+U", "program": "dft", "energy_above_hull_meV_per_atom": 0, "magnetic_order": "ferromagnetic", "kind_of_order_is_decided_in_this_method": false}, "notes_on_the_results": {"notes": ["By Löwdin's projections, Sb1's p orbital along the axis of Vzz holds 0.55 electrons, and the two across it 0.55 each on average; Sb2's p orbital along the axis of Vzz holds 0.55 electrons, and the two across it 0.55 each on average; Sb3's p orbital along the axis of Vzz holds 0.55 electrons, and the two across it 0.55 each on average. These counts move charge from anions to cations, so they compare only between sites with like neighbours, and to about 0.03 electron. In our tests an imbalance of under 0.2 electron followed the gradient poorly.", "The remaining notes are on the crystal's structure and ground state.", "The crystal's relaxation moved far from the starting structure.", "The magnetic order is undecided, since the lowest states are too close to rank with confidence. The spins lie 8.3 Å or more apart and hardly couple, so they would be paramagnetic at all but the lowest temperatures."]}, "run_times": {"this_property": ["r²SCAN+U single point with electric field gradients (34 atoms, 128 k-points, spin-polarised): 32 s on 16 vCPUs (AMD EPYC).", "r²SCAN+U single point (34 atoms, 128 k-points, spin-polarised): 69 s on 16 vCPUs (AMD EPYC).", "Together these used 27 vCPU-minutes."]}}